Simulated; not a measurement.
{"formula": "Sr2YCu3O6", "space_group": "P4/mmm", "property": "magnetic ordering temperature, exchange couplings and magnons", "method": {"name": "r²SCAN linear response, with a classical Monte Carlo", "program": "The DFT code and UppASD 6.0.2"}, "notes": ["The spins are turned slightly, with all the electrons free to relax, and the energy is mapped on E = −Σ J e·e over pairs of unit vectors, so a positive J favours parallel spins.", "The magnons are from linear spin-wave theory without anisotropy.", "The response leaves out the U with which the crystal was relaxed.", "The Curie–Weiss temperature is much rougher than an ordering temperature, and can have the wrong sign where couplings compete.", "A coupling's neighbours are the number of such pairs that an atom of its first site has, on average.", "With the same couplings, quantum spins S would have mean-field and Curie–Weiss temperatures (S + 1)/S times as large as these classical ones.", "An element's sites are numbered as they come in the structure.", "The remaining notes are on the crystal's structure and ground state.", "In our tests on ten oxides and oxychlorides of divalent Cu, the gap in r²SCAN with a U missed measured ones by 0.4 eV on average, and was from 1.0 too narrow to 0.4 too wide.", "r²SCAN+U can choose the wrong magnetic order, or give one to a crystal that really has none."], "caution": "Some of these results are doubtful; see the notes after them.", "values": {"neel_temperature_K": 235, "mean_field_temperature_K": 402, "curie_weiss_temperature_K": -343, "model_keeps_the_order": true, "magnon_bandwidth_meV": 441, "fastest_magnon_speed_km_per_s": 140, "slowest_magnon_speed_km_per_s": 9.9, "mean_spins_with_what_they_induce_μB": {"Cu2": 0.64}, "chief_couplings": [{"pair": "Cu2–Cu2", "distance_Å": 3.35, "neighbours": 1, "spins": "opposed", "J_meV": -2.6}, {"pair": "Cu2–Cu2", "distance_Å": 3.79, "neighbours": 4, "spins": "opposed", "J_meV": -20.7}, {"pair": "Cu2–Cu2", "distance_Å": 5.06, "neighbours": 4, "spins": "parallel", "J_meV": 0.5}, {"pair": "Cu2–Cu2", "distance_Å": 5.36, "neighbours": 4, "spins": "parallel", "J_meV": 5.5}, {"pair": "Cu2–Cu2", "distance_Å": 7.58, "neighbours": 4, "spins": "parallel", "J_meV": -5.0}, {"pair": "Cu2–Cu2", "distance_Å": 8.18, "neighbours": 1, "spins": "opposed", "J_meV": -0.03}, {"pair": "Cu2–Cu2", "distance_Å": 8.48, "neighbours": 8, "spins": "opposed", "J_meV": -1.3}, {"pair": "Cu2–Cu2", "distance_Å": 10.72, "neighbours": 4, "spins": "parallel", "J_meV": 1.8}]}, "structure": {"cell": {"a": 3.792, "c": 11.526}, "sites": [["Sr", "2g", 0, 0, 0.3007], ["Y", "1a", 0, 0, 0], ["Cu", "1d", 0.5, 0.5, 0.5], ["Cu", "2h", 0.5, 0.5, 0.1453], ["O", "2h", 0.5, 0.5, 0.3431], ["O", "4i", 0, 0.5, 0.1258]], "relaxed_in": "r²SCAN+U (U = 3 eV on Cu)", "starting_structure": "a calculated one from the Alexandria database"}, "ground_state": {"method": "r²SCAN+U", "program": "dft", "energy_above_hull_meV_per_atom": 33, "magnetic_order": "antiferromagnetic"}, "notes_on_the_results": {"notes": ["In this calculation it is an insulator.", "All of one atom's couplings add up to: Cu2 +104 meV. In such a sum each counts as positive where it favours this order. The model fades them out between 7 and 14 Å, and each sum is of the faded ones, though the chief couplings are given whole. In the model, parallel spins lie 96 meV per spin above this order, with the structure held.", "In the model this order is stable against every small turn, so no spiral, canting or other order lies lower.", "In one direction its order has next to no stiffness, since its layers or chains are hardly coupled or since couplings cancel, and a lone layer or chain of such spins never quite orders. So the Monte Carlo's figure is only an estimate: the temperature at which the order spreads across the finite sample that was simulated, or across one of its layers. Whether and where the real crystal orders would depend on its anisotropy and on quantum fluctuations, which are left out.", "The response is on a k-mesh of 72 points, with a smearing of 0.05 eV.", "On Cu, r²SCAN's magnons are probably too high, as Sr₂CuO₂Cl₂'s are by nearly half."]}, "run_times": {"this_property": ["r²SCAN single point (24 atoms, 75 k-points, spin-polarised, light settings): 21 s on 4 vCPUs (AMD EPYC).", "r²SCAN single point with exchange couplings (24 atoms, 72 k-points, spin-polarised): 69 s on 16 vCPUs (Intel Xeon).", "UppASD, classical Heisenberg Monte Carlo temperature scan with the model's ground state and spin waves (4 spins and 264 couplings per cell, supercells of some thousands of spins): 3.9 min on 2 vCPUs (AMD EPYC).", "Together these used 28 vCPU-minutes."]}}